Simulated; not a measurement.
{"formula": "NaMnSn2Cl8", "space_group": "P2/m", "property": "Bader charges", "method": {"name": "r²SCAN+U+rVV10 (U = 1.7 eV on Mn), with Bader's analysis of the density", "program": "our DFT code", "known_error": "In our tests on over 100 crystals, our DFT code's and VASP's mean charges of an element differed by 0.01 e in the median, and by about 0.3 e at most, in perchlorates, where our DFT code's match a calculation with all the electrons."}, "notes": ["A Bader charge is not an oxidation state: in a salt it's usually smaller, and in an alloy it also counts how the atoms share the space.", "Our own script averages the atoms' charges, and gives any maximum of the density on a bond between two like atoms of a non-metal or metalloid to those atoms.", "Electrons between the atoms, as in an electride, count as an atom's unless the density has a maximum there.", "The values leave out spin–orbit coupling.", "The remaining notes are on the crystal's structure and ground state.", "r²SCAN+U+rVV10 can choose the wrong magnetic order, or give one to a crystal that really has none."], "caution": "The crystal's structure or ground state is in some doubt; see the notes after the results.", "structure": {"cell": {"a": 6.081, "b": 8.11, "c": 6.346, "beta": 91.65}, "sites": [["Na", "1a", 0, 0, 0], ["Mn", "1b", 0, 0.5, 0], ["Sn", "2l", 0.5, 0.254, 0.5], ["Cl", "2m", 0.2701, 0, 0.6564], ["Cl", "2n", 0.2409, 0.5, 0.6813], ["Cl", "4o", 0.2285, 0.2709, 0.1572]], "relaxed_in": "r²SCAN+U+rVV10 (U = 1.7 eV on Mn)", "starting_structure": "a calculated one from the Alexandria database"}, "values": {"mean_charges_e": {"Na": 0.89, "Mn": 1.48, "Sn": 1.5, "Cl": -0.67}, "mean_basin_volumes_Å3": {"Na": 9.2, "Mn": 11.1, "Sn": 19.6, "Cl": 31.5}}, "ground_state": {"method": "r²SCAN+U+rVV10", "program": "our DFT code", "energy_above_hull_meV_per_atom": 104, "magnetic_order": "antiferromagnetic", "kind_of_order_is_decided_in_this_method": false}, "notes_on_the_results": {"notes": ["The remaining notes are on the crystal's structure and ground state.", "The crystal's relaxation began in space group P-1 with 12 atoms in the primitive cell, and ended within 0.03 Å of the higher symmetry of space group P2/m.", "The magnetic order is undecided, since the lowest states are too close to rank with confidence.", "The ground state's Fermi level lies about 0.4 eV below a gap of about 2.6 eV, with 2 holes between them for every 24 atoms.", "The crystal comes out as a metal with its U, which suits insulators: a U favours moments, and an order of charges or orbitals that would open a gap can be missed."]}, "run_times": {"this_property": ["Our DFT code, r²SCAN+U+rVV10 single point with Bader charges (24 atoms, 144 k-points, spin-polarised): 6.3 min on 16 vCPUs (Intel Xeon)."]}}